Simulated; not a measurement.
{"formula": "C27H20Br2O3", "space_group": "P1", "property": "spin–orbit splittings at the band edges", "method": {"name": "r²SCAN with spin–orbit coupling", "program": "dft", "known_error": "In our tests on 11 semiconductors with no atom heavier than tellurium, r²SCAN's split-off energies were typically 5% under the measured ones (in Carrier and Wei, arXiv:cond-mat/0403409), while its gaps are usually too narrow, and its spin splittings have had only one test against measurement (Sakano et al., arXiv:1205.3005)."}, "notes": ["The bands, and so the gap, were made self-consistent with spin–orbit coupling, with no atom moved.", "Coordinates of k are in the reciprocal axes of the conventional cell.", "The remaining notes are on the crystal's structure and ground state.", "In a crystal of molecules, the gap in r²SCAN+rVV10 was typically 35 to 45% narrower than by G₀W₀ in our tests."], "structure": {"cell": {"a": 8.077, "b": 8.312, "c": 8.962, "alpha": 95.34, "beta": 104.42, "gamma": 108.07}, "sites": [["C", "1a", 0, 0, 0], ["C", "1a", -0.0031, 0.6176, 0.8318], ["C", "1a", 0.0565, 0.5762, 0.1155], ["C", "1a", 0.0794, 0.6964, 0.7049], ["C", "1a", 0.1121, 0.9496, 0.2584], ["C", "1a", 0.1158, 0.9383, 0.1029], ["C", "1a", 0.1411, 0.6542, 0.9912], ["C", "1a", 0.1858, 0.8859, 0.7629], ["C", "1a", 0.1859, 0.4592, 0.3584], ["C", "1a", 0.1891, 0.5154, 0.2177], ["C", "1a", 0.239, 0.8553, 0.0511], ["C", "1a", 0.2968, 0.5814, 1.0018], ["C", "1a", 0.3178, 0.9363, 0.925], ["C", "1a", 0.3287, 0.408, 0.4327], ["C", "1a", 0.3301, 0.5196, 0.1523], ["C", "1a", 0.4702, 0.413, 0.3674], ["C", "1a", 0.4735, 0.4687, 0.2262], ["C", "1a", 0.5871, 0.2024, 0.7082], ["C", "1a", 0.6633, 0.0868, 0.6589], ["C", "1a", 0.6989, 0.3734, 0.7667], ["C", "1a", 0.8461, 0.1376, 0.667], ["C", "1a", 0.8747, 0.068, 0.2016], ["C", "1a", 0.8792, 0.0655, 0.0481], ["C", "1a", 0.8833, 0.4291, 0.775], ["C", "1a", 0.9367, 0.6633, 0.548], ["C", "1a", 0.9555, 0.3087, 0.7252], ["C", "1a", 0.9914, 0.0129, 0.3087], ["H", "1a", -0.0086, 0.0194, 0.4297], ["H", "1a", 0.0027, 1.0002, 0.88], ["H", "1a", 0.0982, 0.3472, 0.7298], ["H", "1a", 0.0744, 0.4541, 0.4065], ["H", "1a", 0.1825, 0.6393, 0.6932], ["H", "1a", 0.2045, 0.9072, 0.3425], ["H", "1a", 0.3312, 0.3628, 0.5426], ["H", "1a", 0.3537, 0.8733, 0.1544], ["H", "1a", 0.3724, 0.0764, 0.9585], ["H", "1a", 0.4303, 0.8919, 0.9165], ["H", "1a", 0.444, 0.1608, 0.7017], ["H", "1a", 0.5792, 0.373, 0.4303], ["H", "1a", 0.5842, 0.4742, 0.1763], ["H", "1a", 0.641, 0.4648, 0.8071], ["H", "1a", 0.7913, 0.1144, 0.9672], ["H", "1a", 0.8303, 0.7148, 0.5593], ["H", "1a", 0.8719, 0.5256, 0.5018], ["H", "1a", 0.9028, 0.6825, 0.8518], ["H", "1a", 0.9035, 0.0457, 0.6285], ["H", "1a", 0.997, 0.7233, 0.4621], ["O", "1a", 0.1689, 0.993, 0.6814], ["O", "1a", 0.3799, 0.5786, 0.9064], ["O", "1a", 0.9069, 0.5664, 0.1254], ["Br", "1a", 0.5164, 0.8512, 0.5778], ["Br", "1a", 0.7075, 0.1555, 0.2666]], "relaxed_in": "r²SCAN+rVV10", "starting_structure": "a measured one from the Crystallography Open Database"}, "values": {"r²SCAN_gap_without_the_coupling_eV": 2.81, "r²SCAN_gap_with_the_coupling_eV": 2.8, "valence_top_at": "near k = (0.5, 0.08, −0.25)", "conduction_bottom_at": "near k = (0.33, 0.17, 0)", "valence_spin_splitting_meV": 6, "conduction_spin_splitting_meV": 0}, "ground_state": {"method": "r²SCAN+rVV10", "program": "dft", "energy_above_hull_meV_per_atom": 210, "magnetic_order": "none"}, "notes_on_the_results": {"notes": ["Without the coupling, neither edge is a threefold level that lies clear of the other bands, so no split-off energy is given.", "Spins at the valence edge: the band's two branches lie 5.9 meV apart. The edge lies 0.184 Å⁻¹ from the zone-boundary point k = (0.5, 0, 0), where time reversal makes them meet, and 6.0 meV higher than the band there. That is more than the splitting, so the edge has been moved by something else, and no linear coefficient describes it.", "Spins at the conduction edge: the band's two branches lie within 1 meV of each other. The edge lies 0.159 Å⁻¹ from the zone-boundary point k = (0.5, 0, 0), where time reversal makes them meet, and 1.9 meV lower than the band there. That is more than the splitting, so the edge has been moved by something else, and no linear coefficient describes it.", "The remaining notes are on the crystal's structure and ground state.", "Its volume ends 6% smaller than in the measured structure from which it began. The calculation leaves out thermal and zero-point expansion."]}, "run_times": {"this_property": ["r²SCAN single point, 2 runs (52 atoms): 14 s (18 k-points) and 53 s (96 k-points) on 16 vCPUs (Intel Xeon).", "r²SCAN single point with band energies, 2 runs (52 atoms, 18 k-points): 24 s (bands at 55 k-points) and 26 s (bands at 107 k-points) on 16 vCPUs (AMD EPYC).", "r²SCAN+SOC single point with band energies (52 atoms, 18 k-points, with a search for the band edges over many further k-points): 3.1 min on 16 vCPUs (Intel Xeon).", "Together these used 81 vCPU-minutes."]}}